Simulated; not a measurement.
{"subject": "Diffusion of one Mg adatom on Al(100)", "series": ["Adatoms on Al(100), in which the adatom changes", "Mg adatoms on metals' fcc (100) faces, in which the substrate's metal changes"], "substrate": "The cell has Al₈₀ and one adatom, in 11.28 × 11.28 Å at 90°, and is 23.5 Å high. It was cut from the fcc crystal (a = 3.990 Å in r²SCAN+rVV10), with close-packed rows along x, and its lowest 32 atoms are held. The clean slab was relaxed in each semilocal method, also from one random shake, which found nothing lower by over 0.02 eV. No other reconstruction was tried, whatever the real face does.", "method": {"r²SCAN+rVV10": "Plane-wave PAW in the DFT code, with a cutoff of 450 eV (the middle of a smooth one), 3 × 3 k-points centred on Γ, Gaussian smearing of 0.15 eV extrapolated to zero, and a dipole correction. Spin is collinear, with a free moment. Each site and saddle is converged to 0.03 eV/Å on DFT's own forces, and each saddle's DFT curvature along its path is negative or nearly zero, unless a doubt says otherwise. Forces had an SCF tolerance of 1e-6 eV an atom, which is looser than the default. Each energy had the default, and the program's search for lower electronic states.", "PBEsol": "Converged in the same way at its own lattice constant (+0.6%), with a cutoff of 420 eV. Its points began at r²SCAN+rVV10's, and it had no search of its own for other sites or paths.", "RPBE": "Converged in the same way at its own lattice constant (+1.9%), with a cutoff of 420 eV. Its points began at r²SCAN+rVV10's, and it had no search of its own for other sites or paths.", "search": "The learned potential PET-MAD-S v1.6.0, corrected to this case's 17 r²SCAN+rVV10 points, proposed the structures. From 4 unlike places it found 1 site and traced 1 path between sites, and 2 exchanges with one surface atom, of which DFT followed the lowest if it came within about 0.6 eV of the hops. Every energy here is DFT's, but which sites a saddle joins, and the stability of each point in other directions, rest on that corrected potential.", "left_out": "The energies have no zero-point or thermal part, and no spin–orbit coupling. The cell is neutral, and the surface has no defects but those named."}, "known_errors": ["Against 87 measured barriers on flat faces, mostly of metals, r²SCAN+rVV10's median error is 26% (0.08 eV), more often too high than too low, which misses our mark of 20%. Between cases that share an adatom or a substrate and differ by over 0.1 eV, it has the right order in 169 of 186 pairs, with a mean error of 47% of the mean difference. The measurements have errors too, and those of different laboratories sometimes differ severalfold. On the 67 that all three have, the median errors are 25% in r²SCAN+rVV10, 26% in PBEsol and 19% in RPBE.", "Against 26 measured adsorption energies of metal atoms, nearly all on metals, r²SCAN+rVV10's median error is 26% (0.53 eV; always guessing the measured median gives 15%), and it binds too strongly in 21. That misses our mark of 10%.", "A harder search from other starts, begun on another potential, was made for 24 random cases of this sort. It changed none of 31 barriers by over 0.03 eV, and 2 more had a value in only one of the searches. Rearranged structures are only met by chance, and it met one over 0.1 eV below the usual search's lowest in 1 of those cases. In one its lowest site was 1.6 eV (20%) higher.", "In 15 random cases on flat metals, two more layers with a finer k-mesh and more vacuum changed barriers by a mean of 0.01 eV (2% of their mean size) and at most 0.03 eV, and adsorption energies by a mean of 0.04 eV (1% or less of their mean size) and at most 0.14 eV. In 1 case the larger cell gave no barrier. In one more the two cells' lowest sites were unlike structures, 2.8 eV apart.", "In 11 random cases on flat metals, a wider cell changed barriers by a mean of 0.01 eV (3% of their mean size) and at most 0.07 eV, and adsorption energies by a mean of 0.04 eV (1% of their mean size) and at most 0.11 eV. In one more the two cells' lowest sites were unlike structures, 1.1 eV apart."], "meanings": "An adsorption energy is from the clean slab and the free atom, and is negative where the atom binds. A barrier for hopping is the highest saddle on the lowest route that was found from the adatom's lowest site to a copy of it, less that site's energy. A structure counts as rearranged, and not as a site, if an atom of the slab has left its place, or if the adatom lies over 2 Å below where it would touch the slab from above (by covalent radii). In an exchange the adatom takes a surface atom's place, and that atom becomes the adatom. Its barrier also counts from the lowest site.", "energies_eV": {"barrier for hopping, in the easiest direction": {"r²SCAN+rVV10": 0.452, "PBEsol": 0.447, "RPBE": 0.43}, "barrier for exchange with a surface atom": {"r²SCAN+rVV10": 0.369, "PBEsol": 0.35, "RPBE": 0.231}, "adsorption energy": {"r²SCAN+rVV10": -1.487, "PBEsol": -1.452, "RPBE": -1.095}}, "agreement_between_methods": ["The barrier for hopping spans 0.022 eV among these 3 methods, or 5% of their mean size.", "The adsorption energy spans 0.392 eV among these 3 methods, or 29% of their mean size.", "Of the easiest hop and exchange, exchange is lower in r²SCAN+rVV10, PBEsol and RPBE.", "They agree on the sign of each energy that more than one of them gives."], "rates_per_second": {"about": "At 25, 100, 250 and 400 °C, for crossing one copy of that saddle from the site that its barrier counts from, by transition-state theory with no tunnelling or recrossing. Every method takes r²SCAN+rVV10's prefactors, which treat the adatom alone, on a held slab, as a quantum harmonic oscillator. The prefactors haven't been checked against measurements, and an error of 0.1 eV in a barrier changes a rate 49-fold at 25 °C and 5.6-fold at 400 °C.", "hopping, in the easiest direction": {"prefactor": "8.5e12, 8.4e12, 8.3e12, 8.2e12 (from vibrations of 5.2, 5.2 and 6.2 THz at the site, and 3.7 and 5.5 THz across the saddle)", "r²SCAN+rVV10": "2.0e5, 6.6e6, 3.7e8, 3.4e9", "PBEsol": "2.4e5, 7.7e6, 4.1e8, 3.7e9", "RPBE": "4.6e5, 1.3e7, 5.9e8, 4.9e9", "fastest_over_slowest": "2.4, 2, 1.6, 1.5"}, "exchange with a surface atom": {"prefactor": "8.5e12, 8.4e12, 8.3e12, 8.2e12 (assumed to be that for hopping in the easiest direction, so these rates may be tenfold off or more)", "r²SCAN+rVV10": "4.9e6, 8.7e7, 2.3e9, 1.4e10", "PBEsol": "1.0e7, 1.6e8, 3.5e9, 2.0e10", "RPBE": "1.1e9, 6.4e9, 4.9e10, 1.5e11", "fastest_over_slowest": "2.2e2, 73, 21, 11"}}, "routes_in_r²SCAN+rVV10": {"barrier for hopping, in the easiest direction": "Routes of this height span the whole plane. On the corrected potential one of them has 1 move, of 2.8 Å, and advances by (-2.8, 0.0) Å.", "barrier for exchange with a surface atom": "On the corrected potential the Al atom that is pushed out ends 4.2 Å from where the adatom was."}, "sites_and_saddles_in_r²SCAN+rVV10": {"lowest site": {"place": "a fourfold hollow", "nearest_neighbours_A": "4 Al at 2.78", "height_over_the_clean_slab's_outermost_atom_A": 1.79, "most_displaced_atom_of_the_slab": "Al, by 0.12 Å", "adatom's_Hirshfeld_moment_muB": 0.0, "change_in_the_work_function_eV": -0.56, "atoms_around_the_adatom_A": "Mg 0.00 0.00 0.00; Al -1.49 1.50 -1.81; Al -1.50 -1.50 -1.81; Al 1.50 1.50 -1.81; Al 1.50 -1.50 -1.81; Al 0.00 0.00 -3.76"}, "saddle of the hop": {"energy_over_the_lowest_site_eV": 0.452, "place": "a bridge", "nearest_neighbours_A": "2 Al at 2.78", "height_over_the_clean_slab's_outermost_atom_A": 2.24, "most_displaced_atom_of_the_slab": "Al, by 0.14 Å", "adatom's_Hirshfeld_moment_muB": 0.49, "cell's_moment_muB": 0.74, "change_in_the_work_function_eV": -0.37, "adatom's_rough_share_of_the_motion_along_the_path": 0.95, "atoms_around_the_adatom_A": "Mg 0.00 0.00 0.00; Al 0.00 1.52 -2.32; Al 0.01 -1.52 -2.32; Al -2.81 -1.41 -2.22; Al -2.81 1.41 -2.22; Al 2.82 -1.40 -2.22; Al 2.82 1.41 -2.22"}, "saddle of the exchange": {"energy_over_the_lowest_site_eV": 0.369, "nearest_neighbours_A": "2 Al at 2.74, 1 Al at 2.76, 1 Al at 2.99", "height_over_the_clean_slab's_outermost_atom_A": 1.46, "most_displaced_atom_of_the_slab": "Al, by 1.69 Å, with its neighbours 1 Al at 2.54, 1 Al at 2.55, 1 Al at 2.76, 1 Mg at 2.76, 1 Al at 2.95 Å", "adatom's_Hirshfeld_moment_muB": 0.0, "change_in_the_work_function_eV": -0.38, "adatom's_rough_share_of_the_motion_along_the_path": 0.26, "atoms_around_the_adatom_A": "Mg 0.00 0.00 0.00; Al 2.03 -1.04 -1.52; Al -1.04 2.03 -1.52; Al -1.92 -1.92 -0.50; Al 1.86 1.86 -1.43; Al 0.44 0.44 -3.42"}, "end of the exchange": {"nearest_neighbours_A": "1 Al at 2.76, 2 Al at 2.85, 1 Al at 2.98, 2 Al at 3.08, 2 Al at 3.10, 1 Al at 3.13", "height_over_the_clean_slab's_outermost_atom_A": 0.34, "most_displaced_atom_of_the_slab": "Al, by 2.74 Å, with its neighbours 1 Al at 2.57, 2 Al at 2.65, 1 Mg at 2.76 Å", "place": "in the place of the atom that it pushed out", "adatom's_Hirshfeld_moment_muB": 0.0, "change_in_the_work_function_eV": -0.1, "atoms_around_the_adatom_A": "Mg 0.00 0.00 0.00; Al -1.73 -1.73 1.27; Al -0.17 2.82 -0.37; Al 2.82 -0.17 -0.37; Al 1.26 1.26 -2.38; Al -3.07 -0.08 -0.31; Al -0.08 -3.07 -0.32; Al 1.26 -1.56 -2.36; Al -1.56 1.26 -2.36; Al -1.57 -1.57 -2.21; Al 2.64 2.65 -0.34; Al 2.66 -2.99 -0.35; Al -2.99 2.66 -0.35"}}, "clean_surface": {"work_function_eV": {"r²SCAN+rVV10": 4.42, "PBEsol": 4.35, "RPBE": 4.24}}, "free_atom": {"moment_muB": {"r²SCAN+rVV10": 0.0, "PBEsol": 0.0, "RPBE": 0.0}}, "run_times": ["r²SCAN+rVV10 relaxation of a bulk metal in the DFT code (1 atoms): 7 s on 8 vCPUs (AMD EPYC).", "r²SCAN+rVV10 relaxation of a clean slab (80 atoms): 103 s on 16 vCPUs (AMD EPYC).", "search for sites and paths on the learned potential PET-MAD-S v1.6.0 (81 atoms): 289 s on 8 vCPUs (AMD EPYC).", "r²SCAN+rVV10 single points that steer the search in the DFT code, 4 runs (81 atoms): 8 to 17 s each on one H100.", "search for sites and paths on the learned potential PET-MAD-S v1.6.0, corrected to the DFT points so far, 2 runs (81 atoms): 276 to 321 s each on 8 vCPUs (AMD EPYC).", "r²SCAN+rVV10 points that settle a minimum, and its search for lower states, in the DFT code, 2 runs (81 atoms): 26 to 37 s each on one H100.", "r²SCAN+rVV10 points that settle a saddle, and its search for lower states, in the DFT code, 2 runs (81 atoms): 27 to 62 s each on one H100.", "r²SCAN+rVV10 single point of a clean slab, with the search for lower states, in the DFT code (80 atoms): 111 s on 16 vCPUs (AMD EPYC).", "r²SCAN+rVV10 states of a free atom in the DFT code (1 atoms): 36 s on 8 vCPUs (AMD EPYC).", "r²SCAN+rVV10 single points for the adatom's vibrations in the DFT code, 2 runs (81 atoms): 15 to 24 s each on one H100.", "PBEsol relaxation of a bulk metal in the DFT code (1 atoms): 5 s on 8 vCPUs (AMD EPYC).", "PBEsol relaxation of a clean slab, 2 runs (80 atoms): 9 to 56 s each on 16 vCPUs (AMD EPYC).", "PBEsol single point of a clean slab, with the search for lower states, in the DFT code (80 atoms): 77 s on 16 vCPUs (AMD EPYC).", "PBEsol states of a free atom in the DFT code (1 atoms): 6 s on 8 vCPUs (AMD EPYC).", "PBEsol points that settle a minimum, and its search for lower states, in the DFT code (81 atoms): 46 s on one H100.", "PBEsol points that settle a saddle, and its search for lower states, in the DFT code, 2 runs (81 atoms): 25 to 32 s each on one H100.", "RPBE relaxation of a bulk metal in the DFT code (1 atoms): 6 s on 8 vCPUs (AMD EPYC).", "RPBE relaxation of a clean slab, 2 runs (80 atoms): 12 to 65 s each on 16 vCPUs (AMD EPYC).", "RPBE single point of a clean slab, with the search for lower states, in the DFT code (80 atoms): 87 s on 16 vCPUs (AMD EPYC).", "RPBE states of a free atom in the DFT code (1 atoms): 7 s on 8 vCPUs (AMD EPYC).", "RPBE points that settle a minimum, and its search for lower states, in the DFT code (81 atoms): 22 s on one H100.", "RPBE points that settle a saddle, and its search for lower states, in the DFT code, 2 runs (81 atoms): 24 to 30 s each on one H100."]}